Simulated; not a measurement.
{"formula": "AgGa0.733Al0.267O2", "space_group": "R-3m", "property": "random alloy", "of": {"alloy": "AgGa1-xAlxO2", "x": 0.267}, "method": {"name": "r²SCAN on a special quasirandom cell of 120 atoms, at 0 K and without the entropy of mixing; the gap is HSE06's without spin–orbit coupling, self-consistent on one k-point, plus what a dense mesh adds in the end members, and with degenerate band edges averaged", "program": "The DFT code, and icet 4.0 for the arrangement", "known_error": "In our tests on 80 compounds of Cu or Ag, HSE06 missed the measured gap by 0.35 eV on average, and was usually too narrow; in 15 alloys, mostly of tetrahedral semiconductors, its bowing was 0.2 eV off on average."}, "notes": ["The distances are means over each shared site's 6 nearest atoms.", "The formation energy is relative to fcc Ag, α-Ga, fcc Al and O₂ molecules.", "Coordinates of k are in the reciprocal axes of the conventional cell."], "structure": {"cell": {"a": 2.957, "c": 18.562}, "sites": [["Ag", "3a", 0, 0, 0], [{"Ga": 0.733, "Al": 0.267}, "3b", 0, 0, 0.5], ["O", "6c", 0, 0, 0.1133]], "relaxed_in": "r²SCAN", "starting_structure": "one between the relaxed AgGaO2 and AgAlO2, both begun in the structure of AgGaO2, which is a calculated one from the Open Quantum Materials Database"}, "values": {"band_gap_eV": 2.25, "band_gap_with_spin_orbit_eV": 2.24, "gap_type": "indirect", "valence_top_at": "zone-boundary point k = (0, 0.5, 1)", "conduction_bottom_at": "Γ", "bowing_at_this_x_eV": -0.08, "end_members_gaps_in_this_structure_eV": {"AgGaO2": 2.02, "AgAlO2": 2.8}, "mixing_energy_meV_per_atom": 3.7, "interaction_parameter_eV_per_shared_site": 0.075, "formation_energy_eV_per_atom": -1.622, "density_g_per_cm3": 7.03, "volume_Å3_per_atom": 11.71, "volume_above_vegards_law_percent": 0.0, "mean_nearest_neighbour_distances_Å": {"Ga–O": 1.99, "Al–O": 1.93}}, "ground_state": {"method": "r²SCAN", "program": "dft", "energy_above_hull_meV_per_atom": 4}, "notes_on_the_results": {"notes": ["The structure is the supercell's average, in AgGaO2's symmetry, and the atoms lie up to 0.09 Å from its sites. A learned potential took the relaxation's first steps, and DFT finished it."]}, "run_times": {"this_property": ["r²SCAN single point, 6 runs: from 3 s (4 atoms, 200 k-points, light settings) to 6 s (4 atoms, 240 k-points) on 4 vCPUs, summing to 28 s.", "r²SCAN relaxation (4 atoms, 256 k-points, 6 steps): 5 s on 4 vCPUs (Intel Xeon 6975P-C).", "r²SCAN single point with band energies, 2 runs (4 atoms, 256 k-points): 6 s (bands at 150 k-points) and 6 s (bands at 21 k-points) on 4 vCPUs (AMD EPYC).", "The learned potential PET-MAD, first guess at the structure, which DFT may not use (4 atoms): 13 s on 4 vCPUs (AMD EPYC).", "r²SCAN single point, 3 runs (4 atoms): from 5 s (256 k-points, spin-polarised) to 6 s (240 k-points) on 4 vCPUs (AMD EPYC), summing to 17 s.", "r²SCAN relaxation (4 atoms, 256 k-points, 5 steps): 6 s on 4 vCPUs (AMD EPYC).", "r²SCAN relaxation (120 atoms, 2×2×2 k-mesh, 4 steps): 76 s on 16 vCPUs (AMD EPYC).", "r²SCAN single point with band energies, 4 runs (4 atoms): from 4 s (256 k-points, bands at 28 k-points) to 5 s (256 k-points, bands at 155 k-points) on 4 vCPUs (AMD EPYC), summing to 17 s.", "r²SCAN single point with band energies (120 atoms, 1 k-point, bands at 10 k-points): 63 s on 16 vCPUs (AMD EPYC).", "The learned potential PET-MAD, relaxations of the shaken end members, with the choice of their supercell (120 atoms): 63 s on 4 vCPUs (AMD EPYC).", "HSE06 single point with band energies, 4 runs (4 atoms, bands at 4 k-points): from 8 s (30 k-points) to 16 s (432 k-points) on 16 vCPUs (AMD EPYC), summing to 43 s.", "icet and the learned potential PET-MAD, search for a special quasirandom structure, and its relaxation to start DFT from (120 atoms): 37 s on 4 vCPUs (AMD EPYC).", "r²SCAN+SOC single point with band energies, 2 runs (4 atoms, 30 k-points, bands at 4 k-points): 6 s each on 4 vCPUs (AMD EPYC).", "HSE06 single point with unfolded bands (120 atoms, 1 k-point, bands at 3 k-points): 52 min on 16 vCPUs (AMD EPYC).", "Together these used 15 vCPU-hours.", "Its runs, timed or not, include those on its pure end members."]}}